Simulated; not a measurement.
{"formula": "Sc3Ag2", "space_group": "I4/mmm", "property": "Bader charges", "method": {"name": "r²SCAN, with Bader's analysis of an all-electron density by linearised augmented plane waves (LAPW), on the structure that was relaxed by PAW", "program": "The DFT code, after a first analysis in the DFT code", "known_error": "LAPW is used since a first analysis by PAW showed a very flat density between the atoms. There a small change of the density can create, remove or multiply the electrons outside the atoms, and the DFT code warns that even a small error or strain can change an atom's charge by over 1 e. We give no figure for LAPW's own error, and these values are for one functional, one volume and one k-mesh, and for its default basis. A larger basis can still change or remove a faint maximum."}, "notes": ["Sites are numbered by element in the order of the structure's list, and are given only where an element's atoms differ by 0.05 e or more.", "A Bader charge is not an oxidation state: in a salt it's usually smaller, and in an alloy it also counts how the atoms share the space.", "Our own script averages the atoms' charges, and gives any maximum of the density on a bond between two like atoms of a non-metal or metalloid to those atoms.", "Electrons between the atoms, as in an electride, count as an atom's unless the density has a maximum there.", "The remaining notes are on the crystal's structure and ground state.", "r²SCAN can give a metal moments that are too large, or that the real one lacks, and can choose the wrong order."], "values": {"mean_charges_e": {"Sc": 1.22, "Ag": -1.69}, "charges_of_unlike_sites_e": {"Sc1": 1.55, "Sc2": 1.05}, "mean_basin_volumes_Å3": {"Sc": 14.7, "Ag": 29.2}, "electrons_outside_the_atoms_per_formula_unit": 0.27}, "structure": {"cell": {"a": 3.388, "c": 18.264}, "sites": [["Sc", "2a", 0, 0, 0], ["Sc", "4e", 0, 0, 0.1898], ["Ag", "4e", 0, 0, 0.4032]], "relaxed_in": "r²SCAN", "starting_structure": "a calculated one from the Alexandria database"}, "ground_state": {"method": "r²SCAN", "program": "dft", "energy_above_hull_meV_per_atom": 19, "magnetic_order": "antiferromagnetic"}, "notes_on_the_results": {"notes": ["The density has maxima away from the nuclei, whose 0.27 electrons per formula unit belong to no atom.", "Those maxima are faint: on the way to a nearby nucleus the density falls by at most 0.91%. The charges of a formula unit's atoms add up to the electrons outside the atoms, and so depend on them too.", "Without the faint maxima, the charge of one of Sc's sites would be about 0.13 e lower, by a rough estimate that shares each maximum equally among its nearest atoms.", "No other run in this record confirms LAPW's figures.", "The LAPW run was spin-polarised, and its cell of 10 atoms ended with an absolute magnetisation of 3.17 μB, for the first analysis's 3.16.", "The basins leave out 2% of the cell, where the density is under 0.001 electrons per bohr³ or belongs to no atom."]}, "run_times": {"this_property": ["r²SCAN single point with Bader charges (10 atoms, 512 k-points, spin-polarised): 43 s on 16 vCPUs (Intel Xeon).", "r²SCAN all-electron LAPW single point with Bader charges (10 atoms, 512 k-points, spin-polarised): 4.0 min on 4 vCPUs (Intel Xeon).", "Together these used 27 vCPU-minutes."]}}